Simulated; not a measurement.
{"formula": "Ag2Al2TeSe3", "space_group": "C2", "property": "band gap under pressure", "method": {"name": "r²SCAN+rVV10, from cells of slightly less and more volume with the shape and atoms relaxed, at 0 K", "program": "dft", "known_error": "In our tests of r²SCAN on nine mostly stiff crystals without moments, the gap's dE/d ln V was on average 1.0 eV from the measured one and its dE/dP 7 meV per GPa, though a soft crystal's error per GPa can be many times that."}, "notes": ["The slopes leave out spin–orbit coupling, which can change them.", "The remaining notes are on the crystal's structure and ground state.", "r²SCAN+rVV10 puts Cu's and Ag's filled d levels too high, so such a compound's gap is typically 0.6 to 1.1 eV too narrow, and can close."], "values": {"gap_slope_with_pressure_meV_per_GPa": 50.2, "gap_slope_with_log_volume_eV": -2.9, "least_direct_gap_slope_with_log_volume_eV": -2.9, "hydrostatic_bulk_modulus_GPa": 57.7}, "structure": {"cell": {"a": 12.573, "b": 6.013, "c": 6.137, "beta": 117.71}, "sites": [["Ag", "4c", 0.133, 0, 0.873], ["Al", "4c", 0.129, 0.5251, 0.3892], ["Te", "2a", 0, 0.2886, 0], ["Se", "2b", 0, 0.7369, 0.5], ["Se", "4c", 0.2495, 0.2697, 0.7107]], "relaxed_in": "r²SCAN+rVV10", "starting_structure": "a calculated one from the Open Quantum Materials Database"}, "ground_state": {"method": "r²SCAN+rVV10", "program": "dft", "energy_above_hull_meV_per_atom": 29, "band_gap_eV": 1.68, "band_gap_with_spin_orbit_eV": 1.62, "magnetic_order": "none"}, "notes_on_the_results": {"notes": ["With 2% less and more volume (steps of 0.02 in ln V), and the shape and atoms relaxed, the pressure changes by +1.21 and −1.10 GPa, which is a bulk modulus of 57.7 GPa. Each 1% of volume changes a by 0.41%, b by 0.33% and c by 0.24%, and the angles too.", "The r²SCAN+rVV10 gap changes by +58 meV when squeezed and by −58 meV when stretched, so dE/d ln V is −2.90 eV and dE/dP is 50.2 meV per GPa.", "The gap stays direct, so the least direct gap has nearly the same slope."]}, "run_times": {"this_property": ["r²SCAN+rVV10 relaxation in a fixed cell, 9 runs (8 atoms, 200 k-points): from 8 s (1 step) to 25 s (5 steps) on 16 vCPUs (AMD EPYC), summing to 2.6 min.", "r²SCAN+rVV10 single point with band energies, 3 runs (8 atoms, bands at 48 k-points): from 15 s to 17 s (both of those: 48 k-points) on 4 vCPUs (AMD EPYC), summing to 48 s.", "Together these used 45 vCPU-minutes."]}}